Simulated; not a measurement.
{"formula": "LaAg2BiO2Se2", "space_group": "P4mm", "property": "spin–orbit splittings at the band edges", "method": {"name": "r²SCAN with spin–orbit coupling", "program": "dft", "known_error": "In our tests on 11 semiconductors with no atom heavier than tellurium, r²SCAN's split-off energies were typically 5% under the measured ones (in Carrier and Wei, arXiv:cond-mat/0403409), while its gaps are usually too narrow, and its spin splittings have had only one test against measurement (Sakano et al., arXiv:1205.3005)."}, "notes": ["The bands, and so the gap, were made self-consistent with spin–orbit coupling, with no atom moved.", "Coordinates of k are in the reciprocal axes of the conventional cell.", "The remaining notes are on the crystal's structure and ground state.", "The ground state's two gaps alone don't show whether spin–orbit coupling has inverted the bands.", "r²SCAN puts Cu's and Ag's filled d levels too high, so such a compound's gap is typically 0.6 to 1.1 eV too narrow, and can close.", "With spin–orbit coupling a gap in r²SCAN is usually too narrow, unless the bands are inverted, so it needn't be nearer the real one than the gap without."], "caution": "Some of these results are doubtful; see the notes after them.", "structure": {"cell": {"a": 4.066, "c": 9.49}, "sites": [["Ag", "2c", 0.5, 0, 0], ["La", "1a", 0, 0, 0.3693], ["Bi", "1b", 0.5, 0.5, 0.6255], ["O", "2c", 0.5, 0, 0.5044], ["Se", "1a", 0, 0, 0.8064], ["Se", "1b", 0.5, 0.5, 0.204]], "relaxed_in": "r²SCAN", "starting_structure": "a calculated one from the Open Quantum Materials Database"}, "values": {"r²SCAN_gap_without_the_coupling_eV": 0.74, "r²SCAN_gap_with_the_coupling_eV": 0.54, "valence_top_at": "Γ", "conduction_bottom_at": "near k = (0.01, 0, 0.5)", "valence_spin_splitting_meV": 0, "valence_spin_splitting_coefficient_α_eV_Å": "under 0.05", "conduction_spin_splitting_meV": 21, "conduction_spin_splitting_coefficient_α_eV_Å": 0.66}, "ground_state": {"method": "r²SCAN", "program": "dft", "energy_above_hull_meV_per_atom": 11, "magnetic_order": "none"}, "notes_on_the_results": {"notes": ["In so narrow a gap the coupling may have inverted the bands, which this calculation doesn't check.", "r²SCAN's gap with the coupling, 0.54 eV, is well under HSE06's with spin–orbit coupling, 0.92, which can make the spin splittings many times too large.", "Without the coupling, neither edge is a threefold level that lies clear of the other bands, so no split-off energy is given.", "Spins at the valence edge: the band's two branches lie within 1 meV of each other. Near Γ they have no splitting that is linear in k, or one with a coefficient under 0.05 eV Å. The fit gives about 0.013, which is too small to be resolved here.", "Spins at the conduction edge: the band's two branches lie 21 meV apart. The edge lies 0.016 Å⁻¹ from Z, where time reversal makes them meet, and 3.9 meV lower than the band there. Near Z they part by 2αk, with a linear coefficient α of 0.66 eV Å across [0 0 1] and next to nothing along it. The spins circle round the point at right angles to k, in Rashba's pattern. Their component along any one axis makes up at most 50% of their squared length, with each direction of k weighted by its splitting squared. Rashba's pattern makes up 100% of the spins' squared length, with the same weights."]}, "run_times": {"this_property": ["r²SCAN+SOC single point with band energies (8 atoms, 100 k-points, with a search for the band edges over many further k-points): 37 s on 16 vCPUs (AMD EPYC)."]}}